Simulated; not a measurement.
{"formula": "HoMn2", "space_group": "Fd-3m", "property": "magnetic ground state among collinear orders", "method": {"name": "r²SCAN", "program": "our DFT code", "known_error": "On metals of V to Ni other than oxides and halides in our tests, it told rightly whether a magnet has a net moment or is an antiferromagnet in 82 of 96, made strong magnets' net moments 14% too large on average, and gave moments to 13 of 22 that have no magnetic order. Its competing phases and elements may have used one too. Put on one zero, their energies agreed within 0.13 meV per atom in nine of ten, but about one magnetic run in fifty ended in another state."}, "notes": ["The moments are spins alone, and a site's is that within a sphere whose radius is about 0.4 of its atom's shortest bond.", "Ho is calculated as trivalent, with its 4f electrons held in the core, so their moment and levels are left out. Its PAW file is pslibrary's, regenerated with an added f projector that was set by agreement with VASP.", "r²SCAN can give a metal moments that are too large, or that the real one lacks, and can choose the wrong order.", "r²SCAN's large moments on Mn made several metals' volumes over 5% too large in our tests."], "caution": "Some of these results are doubtful; see the notes after them.", "structure": {"origin_choice": 2, "cell": {"a": 7.783}, "sites": [["Ho", "8a", 0.125, 0.125, 0.125], ["Mn", "16d", 0.5, 0.5, 0.5]], "relaxed_in": "r²SCAN", "starting_structure": "a measured one from the Crystallography Open Database"}, "values": {"magnetic_order_without_4f_moments": "antiferromagnetic", "kind_of_order_is_decided_in_this_method": true, "net_moment_without_4f_moments_μB_per_formula_unit": 0.0, "site_moments_without_4f_moments_μB": {"Mn": [3.83, -3.83]}, "list_of_orders": [{"order": "the ground state's order (spins opposed in 2/3 of the Mn–Mn pairs at 2.76 Å and 1/3 at 4.77 Å)", "energy_meV_per_magnetic_atom": -277}, {"order": "spins opposed in 2/3 of the Mn–Mn pairs at 2.76 Å and 2/3 at 4.77 Å", "energy_meV_per_magnetic_atom": -252}, {"order": "spins opposed in half of the Mn–Mn pairs at 2.76 Å and half at 4.77 Å", "energy_meV_per_magnetic_atom": -168}, {"order": "spins opposed in 1/3 of the Mn–Mn pairs at 2.76 Å and 2/3 at 4.77 Å", "energy_meV_per_magnetic_atom": -130}, {"order": "parallel spins on Mn with Ho opposed", "energy_meV_per_magnetic_atom": 0}]}, "measured": ["The measured magnetic order is ferrimagnetic, by neutron diffraction, at low temperature (Golosovsky et al., Journal of Physics Condensed Matter, 2002). The calculation holds the 4f electrons of Ho in the core, and so leaves out their moments.", "The measured net moment is 6.4 μB per formula unit, extrapolated from fields up to 20 kOe, at 4 K, by magnetometry (Hardman et al., Journal of Applied Physics, 1982). The calculation holds the 4f electrons of Ho in the core, and so leaves out their moments.", "The measured ordered moment of its Ho atoms is 8.1 μB, by neutron diffraction, on a powder (Hardman et al., Journal of Applied Physics, 1982). The calculation holds the 4f electrons of Ho in the core, and so leaves out their moments.", "A real order can be non-collinear, or repeat over a longer distance than any of the few arrangements that are calculated.", "A measured moment includes the orbital part, which a calculation without spin–orbit coupling leaves out.", "An ordered moment that is measured by neutrons includes the orbital part, and in an antiferromagnet is lowered by zero-point fluctuations of the spins, while a calculated one is the spin within a sphere."], "ground_state": {"method": "r²SCAN", "program": "our DFT code", "energy_above_hull_meV_per_atom": 0}, "notes_on_the_results": {"notes": ["By their coarse meshes of k-points, the list's energies can be several meV off.", "Its volume ends 14% larger than in the measured structure from which it began, which is beyond the usual error.", "Spins are opposed in 2/3 of the Mn–Mn pairs at 2.75 Å.", "This is the lowest state found from seven collinear starts. The list's distances and energies, per Mn, are from rougher runs with fewer k-points, on the structure relaxed from parallel spins. With the two compared states relaxed and with the full k-points, this state lies 295 meV per Mn below the state whose large Mn spins are parallel. The list leaves out further states, from −80 up.", "In its magnetic order, a distortion strains the crystal by up to 0.8% and shifts atoms by up to 0.07 Å, which is averaged out in the structure that is given."]}}